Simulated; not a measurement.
{"formula": "Sc4O", "space_group": "Cmce", "property": "surface energy and work function", "of": {"face": "(1 1 0)", "termination": "half a plane of O, with 2 Sc at 0.97 Å beneath it as cut"}, "method": {"name": "r²SCAN on a slab", "program": "dft", "known_error": "In our r²SCAN tests on four faces of Fe and Ni, work functions were 0.25 to 1.0 eV too low, and Fe's mean surface energy matched measurement; other magnets' are untested."}, "notes": ["The slab was started in the crystal's magnetic order, and no other was tried at the face.", "The surface stress is rough: in our test on one face of a metal, it went from 0.8 to 1.9 N/m with the mesh and the thickness.", "The cut leaves half of one plane on each side, and a face that ends in a whole plane can have very different values.", "The cut breaks 34.6 Sc–Sc (3.16 to 3.43 Å) and 8.7 Sc–O (2.23 to 2.24 Å) bonds per nm², for the two new faces together.", "The slab is bare and stoichiometric. A learned potential (PET-OMat) chose its cut and starting positions, from which r²SCAN relaxed it. A reconstruction may have been missed, and no other thickness was tried.", "The remaining notes are on the crystal's structure and ground state.", "r²SCAN can give a metal moments that are too large, or that the real one lacks, and can choose the wrong order."], "caution": "Some of these results are doubtful; see the notes after them.", "structure": {"cell": {"a": 6.4, "b": 11.4, "c": 5.305}, "sites": [["Sc", "8e", 0.25, 0.0706, 0.25], ["Sc", "8f", 0, 0.1681, 0.7818], ["O", "4a", 0, 0, 0]], "relaxed_in": "r²SCAN", "starting_structure": "a calculated one from the Alexandria database", "slab": {"atoms": 40, "thickness_A": 11.2, "surface_cell": {"a": 5.31, "b": 13.07, "gamma": 90.0}}}, "values": {"surface_energy_J_per_m2": 1.38, "work_function_eV": 3.36, "tensile_surface_stress_averaged_over_directions_N_per_m": 0.3, "outer_atoms_move_out_from_slab_middle_A": {"O": -1.28}}, "ground_state": {"method": "r²SCAN", "program": "dft", "energy_above_hull_meV_per_atom": 20, "magnetic_order": "ferromagnetic", "kind_of_order_is_decided_in_this_method": false}, "notes_on_the_results": {"notes": ["Relaxing forms new Sc–O bonds of 2.37 Å in place of severed ones.", "It moves O atoms by up to 1.5 Å, so the values are of a face that has rearranged, and may no longer end as it was cut.", "Another cut of this face gives 1.42 J/m², as the mean of its two sides.", "The remaining notes are on the crystal's structure and ground state.", "The magnetic order is undecided, since the lowest states are too close to rank with confidence."]}, "run_times": {"this_property": ["The learned potential PET-OMat, first guess at the structure, which DFT may not use (10 atoms): 7 s on 4 vCPUs (AMD EPYC).", "The learned potential PET-OMat, screening and relaxations of candidate slabs, 4 runs (at most 96 atoms): from 30 s (1 face) to 2.1 min (12 faces) on 16 vCPUs, summing to 4.2 min.", "r²SCAN relaxation in a fixed cell, 5 runs (spin-polarised, cell with vacuum): from 56 s (20 atoms, 42 k-points, 5 steps) to 7.3 min (40 atoms, 24 k-points, 6 steps) on 16 vCPUs (AMD EPYC), summing to 20 min.", "r²SCAN single point, 10 runs (spin-polarised): from 34 s (10 atoms, 1,053 k-points) to 7.3 min (40 atoms, 55 k-points, cell with vacuum) on 16 vCPUs (AMD EPYC), summing to 30 min.", "Together these used 14 vCPU-hours.", "These runs were for 5 cuts of its faces together."]}}